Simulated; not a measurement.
{"formula": "Sr2Bi2O2Se3", "space_group": "C2/m", "property": "point defect", "of": {"defect": "Eu on Bi's site"}, "method": {"name": "r²SCAN supercell at one k-point, searched from several starting structures in PBEsol, relaxed in VASP, given its energies by single points in our DFT code, corrected for its size, and set against HSE06's band edges", "program": "VASP 6.6.1 for the supercells' structures, with our DFT code for their energies, our DFT code for the band edges and the permittivity, and pydefect 0.10.1 for the correction", "known_error": "Levels of a 4f shell weren't checked against measurement, but in r²SCAN Eu's lay 1.1 and 2.9 eV nearer the valence band, in two crystals, than an empirical model of spectra puts them; formation energies were 0.5 eV off for Schottky and Frenkel pairs, nearly all in halides, and a like calculation of neutral oxygen vacancies was 0.8 eV off. All those tests but the oxygen vacancies' had VASP's energies for the supercells, and not our DFT code's. The cells weren't relaxed again in our DFT code, which would usually change the energies only slightly. A capture's relaxation and emission peak are more sensitive to that."}, "notes": ["Charges from +2 to −2 were calculated, in a supercell of 54 atoms whose images lie 10.2 Å apart. There, at one mean-value k-point, away from Γ, VASP relaxed 16 defect structures with PBEsol, and then, with r²SCAN, the best at each charge that the defect held. A relaxation stops, often at its first step in the second functional, once it is predicted to gain under 4 meV more in the first or 8 meV in the second, and that gain is counted. One that runs out of steps may have up to 50 meV left. The size correction (after Kumagai and Oba) uses a static permittivity of 12 to 83 by axis.", "Where Eu has a partly filled d or f shell, its levels are less sure, since r²SCAN misplaces such a shell. Spin–orbit coupling is left out, though it is strong in the f shell of Eu.", "The remaining notes are on the crystal's structure and ground state.", "Without spin–orbit coupling, the gap in r²SCAN of a compound of Pb, Bi or Po can be far wider than the real one, as it is in PbTe and Bi₂Te₃.", "With spin–orbit coupling a gap in r²SCAN is usually too narrow, so it needn't be nearer the real one than the gap without."], "values": {"host_band_gap_eV": 1.69, "stable_charges": [0, -1], "transition_levels": [{"charges": "0/-1", "above_valence_band_eV": 0.75, "below_conduction_band_eV": 0.94}], "formation_energy_with_fermi_level_at_valence_band_top_eV": {"+1": 1.28, "0": 0.69, "-1": 1.44, "-2": 3.15}, "formation_energy_with_fermi_level_in_mid_gap_eV": 0.59, "growth_for_these_energies": {"favours_the_defect": "most", "chemical_potentials_from_elements_at_0_K_eV": {"Eu": -4.72, "Bi": -0.62}, "in_equilibrium_with": ["solid SrSe from the Materials Project", "solid Eu₃O₃Se (structure by analogy)", "solid Eu₄O₄Se₃ (structure by analogy)"]}, "unpaired_electrons": {"0": 6, "-1": 7}, "capture_of_a_carrier": {"charge_before": 0, "captures": "electron", "zero_phonon_line_eV": 0.94, "relaxation_energy_eV": null, "mean_phonon_energy_meV": null, "huang_rhys_factor": null, "classical_barrier_to_nonradiative_capture_eV": null, "emission_peak_if_radiative_eV": null, "emission_width_at_300_K_eV": null}}, "structure": {"cell": {"a": 13.566, "b": 4.101, "c": 9.581, "beta": 123.17}, "sites": [["Sr", "4i", 0.1069, 0, 0.3977], ["Bi", "4i", 0.3086, 0, 0.8624], ["O", "4i", 0.3126, 0, 0.6479], ["Se", "2a", 0, 0, 0], ["Se", "4i", 0.3714, 0, 0.2858]], "relaxed_in": "r²SCAN", "starting_structure": "a measured one from the Crystallography Open Database"}, "ground_state": {"method": "r²SCAN", "program": "our DFT code", "energy_above_hull_meV_per_atom": 0, "magnetic_order": "none"}, "notes_on_the_results": {"notes": ["Aligned by the mean electrostatic potential, HSE06's valence-band top lies 0.18 eV below r²SCAN's, and its conduction-band bottom 0.03 eV above r²SCAN's, whose gap is 1.48 eV with the supercell's settings. These values leave out spin–orbit coupling, which narrows the ground state's gap by 0.45 eV. Unless it is said below, a deep level stays put while those edges move, so its depth changes by that edge's shift.", "The formation energies and levels are from single points in our DFT code with r²SCAN, at the same k-point, on the structures that VASP relaxed: the perfect cell's and the defect's at charges of +1, 0, −1 and −2. The elements' energies are our DFT code's too, as the chemical potentials are. The structures, the spins, the orbitals that decide which states count and the relaxation that follows a capture are VASP's. So are r²SCAN's own gap and band edges above. Any other structure's energy is VASP's, plus the two codes' difference at the nearest of those charges.", "At a charge of 0, with six unpaired electrons and 95% of the atoms' spin on one Eu, it has 1 O at 2.10 Å and 4 Se at 2.97 Å, where Bi had 1 O at 2.08 Å and 4 Se at 2.90 to 2.99 Å. At a charge of −1, with seven unpaired electrons and 97% of the atoms' spin on one Eu, it has 1 O at 2.18 Å and 4 Se at 3.00 Å, where Bi had 1 O at 2.08 Å and 4 Se at 2.90 to 2.99 Å.", "At a charge of 0 the defect can capture an electron from the conduction-band bottom, which frees 0.94 eV. The energy that the atoms then give to phonons is uncertain, since before they move the captured carrier may lie partly in a band, so it isn't given, and nor is what follows from it. Any error in HSE06's gap passes into these energies. Transitions within Eu's own d or f shells weren't calculated.", "O₂ is taken as no richer than at 1000 K and 1 bar, and all else is at 0 K. With the Fermi level less than 0.25 eV below the conduction-band bottom its energy is below zero, so it would form until it had pushed the Fermi level back.", "At a charge of +1, where it isn't stable, the last carriers may be the band's own, which only so small a cell holds near the defect. Each charge's spin was set by Hund's rule. An electron that might trap itself beside it wasn't sought. Only the nearest neighbours are listed, so longer bonds may be left out.", "The remaining notes are on the crystal's structure and ground state.", "The crystal's relaxation began in space group P2_1/c with 18 atoms in the primitive cell, and ended within 0.03 Å of the higher symmetry of space group C2/m."]}, "run_times": {"this_property": ["Our DFT code, r²SCAN single point, 6 runs: from 8 s (9 atoms, 48 k-points) to 3.0 min (54 atoms, 1 k-point, spin-polarised, charged cell) on 4 vCPUs, summing to 12 min.", "Our DFT code, HSE06 single point with band energies (9 atoms, 81 k-points, bands at 5 k-points): 2.6 min on 16 vCPUs (AMD EPYC).", "Our DFT code, r²SCAN single point with band energies (9 atoms, 108 k-points, bands at 4 k-points): 24 s on 4 vCPUs (AMD EPYC).", "Our DFT code, r²SCAN DFPT Γ-point phonons, permittivity and Born charges with their ground state (9 atoms, 81 k-points, 375-point k-mesh for the density and further k-points of its own for the field's response): 1.9 min on 16 vCPUs (AMD EPYC).", "pydefect, finite-size charge corrections, 19 runs: 2 to 3 s each on 4 vCPUs (AMD EPYC), summing to 53 s.", "Its runs, timed or not, include those on the perfect crystal, and any on an element, but not those behind its hull of competing phases."]}}